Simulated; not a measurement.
{"material": "Yb₃Si₅ on InAlAs₂(001)", "family": "semiconductors under one contact", "design": {"semiconductor": "InAlAs2", "face": "(001)", "contact": "Yb3Si5"}, "name": "Yb₃Si₅ on InAlAs₂(001)", "semiconductor": "InAlAs2", "semiconductor_face": "(001)", "contact": "Yb3Si5", "contact_structure": "AlB₂ type with ordered vacancies", "contact_space_group": "P-62m", "spin": "none, so any magnetic order is left out", "terminating_element": null, "segregated_element": null, "method": "Periodic cells of alternating semiconductor and contact, each with two interfaces and its own orientation of the contact, which takes the strain. The learned potential PET-MAD chose each cell's endings and arrangement. Our DFT code then relaxed all but the semiconductor's middle in r²SCAN (PAW, 480 eV). A barrier joins r²SCAN's Fermi level to the bulk's HSE06 band edges through the electrostatic potential in that middle, with spin–orbit coupling in the valence edge. It and the interface energy are means of the cell's two interfaces. The interface energy is against the bulk semiconductor and the strained contact, whose strain energy is the learned potential's, at the chemical potentials given, which are in the middle of any range that is left free, and against the pure element for any added atoms. That with no reservoir has each cell at the potentials that favour it least, of those that the two crystals allow with the difference between the two mixed elements held as given. A relaxation has settled once its forces are under 0.12 eV/Å and the next step promises under 0.03 eV, or once they are under 0.35 eV/Å and two steps have gained under 0.03 eV.", "check_against_measurements": {"summary": "The calculated electron barriers were compared with 84 published values, for cleanly laid metals and a few silicides on 16 semiconductors, and their difference between two semiconductors under one contact was 0.42 eV off (root mean square), or 0.38 eV without two partly finished cases. Diamond, SiC, GaN and ZnO were then set aside, as their barriers had been 0.6 to 1.2 eV off in separate checks of changing the contact, and on the other eleven it was 0.30 eV off, against 0.58 eV for predicting none, with barriers that were 0.16 eV too low on average, and nearly 0.4 eV on ZnS, ZnTe and CdTe. The difference between two contacts on one III–V crystal was worse than predicting none, and so was that between two nitrides or other such compounds on Si or Ge. On Ge, counting a later comparison, six of the seven contacts that were calculated under 0.35 eV measure 0.49 to 0.60. The ordered alloys, InAs, GaSb, AlSb, AlP, BP, BAs, BeTe, CdSe, the polar faces of CdS, compound contacts on any of these but Si and Ge, hole barriers, interface energies and the effect of changing the face are unchecked.", "properties": {"electron barrier": {"bar": "missed, with an error in a change of 0.42 eV, against a bar of 0.40 and 1.50 for predicting no change, once two partly finished cases are counted", "least_change_taken_as_resolved": "0.45 eV"}}, "failed": {"a barrier's change between two contacts on one III–V crystal": "an error in a change of 0.22 eV, against a bar of 0.40 and 0.17 for predicting no change", "a barrier's change between two nitrides or other such compounds on Si or Ge": "an error in a change of 0.36 eV, against a bar of 0.40 and 0.26 for predicting no change"}}, "notes": ["arsenic's chemical potential is against its layers as r²SCAN relaxed them, which lie much further apart than in grey arsenic", "every interface is clean and at 0 K; the search lets the outer 3 to 4 Å of each crystal mix, which for a reactive metal can take up most or all of the contact, as that may be only 11 Å thick", "the search is short and can miss the lowest arrangement, and the barriers have no image lowering or band bending", "the k-mesh is shifted to leave out the zone's centre, so states at a band's very edge aren't sampled; a negative barrier means that the Fermi level lies in the band, and its size is rough", "VASP supplied the band edges' small steps from the k-mesh to the true extrema, and the spin–orbit shift", "the two mixed elements' chemical potentials differ as the energies of formation of InAs and AlAs do, or as nearly as the contact allows", "InAlAs₂ is an ordered crystal, which stands for the alloy with equal parts"], "caution": "Some of these results are doubtful; see the notes after them.", "electron_barrier_eV": 0.28, "hole_barrier_eV": 1.08, "hse06_band_gap_eV": 1.36, "interface_energy_J_per_m2": 0.2, "interface_energy_with_no_reservoir_J_per_m2": 0.73, "values_are": "means over the cells", "cells_without_a_result": 0, "barrier_standard_error_eV": 0.19, "barrier_standard_error_is": "from the difference between a cell's two interfaces", "chemical_potentials_against_the_elements_eV": {"In": -0.37, "Al": -0.85, "As": -0.37, "Yb": -0.79, "Si": -0.47}, "cells": [{"contact_face": "(10-10)", "contact_strains_percent": [0.9, -6.4], "area_angstrom2": 103.6, "formula": "Al24As54In24Si42Yb31", "electron_barrier_eV": 0.28, "hole_barrier_eV": 1.08, "interface_energy_J_per_m2": 0.2, "rough_electron_barriers_at_the_semiconductors_upper_and_lower_faces_from_the_field_in_its_middle_eV": [0.08, 0.47], "k_mesh": [4, 2, 1], "largest_force_eV_per_angstrom": 0.252, "relaxation_settled": false, "thickest_mixed_layer_angstrom": 4.0, "contact_atoms": 73, "contact_atoms_over_3.6_angstrom_from_the_semiconductors": 48, "structure_from_the_learned_potential": {"lattice_angstrom": [[8.311, 0.0, 0.0], [0.0, 12.467, 0.0], [0.046, 1.036, 40.696]], "species": ["Yb", "Yb", "Yb", "Si", "Si", "Si", "Si", "Si", "Si", "Si", "Si", "Si", "Si", "Si", "As", "Yb", "Yb", "Yb", "Yb", "Yb", "As", "As", "Yb", "As", "As", "As", "In", "In", "In", "In", "In", "In", "Yb", "As", "As", "As", "As", "As", "As", "Al", "Al", "Al", "Al", "Al", "Al", "As", "As", "As", "As", "As", "As", "In", "In", "In", "In", "In", "In", "As", "As", "As", "As", "As", "As", "Al", "Al", "Al", "Al", "Al", "Al", "As", "As", "As", "As", "As", "As", "In", "In", "In", "In", "In", "In", "As", "As", "As", "As", "As", "As", "Al", "Al", "Al", "Al", "Al", "Al", "As", "As", "As", "As", "As", "As", "In", "In", "In", "In", "In", "In", "As", "As", "As", "As", "As", "As", "Al", "Al", "Al", "Al", "Al", "Al", "As", "As", "As", "As", "As", "As", "Yb", "Yb", "Yb", "Yb", "Yb", "Yb", "Si", "Si", "Si", "Si", "Si", "Si", "Si", "Si", "Si", "Si", "Si", "Yb", "Yb", "Yb", "Yb", "Yb", "Yb", "Yb", "Si", "Si", "Si", "Si", "Si", "Si", "Si", "Si", "Yb", "Yb", "Yb", "Yb", "Si", "Si", "Si", "Si", "Si", "Si", "Si", "Si", "Si", "Si", "Si", "Si", "Yb", "Yb", "Yb", "Yb"], "cartesian_positions_angstrom": [[8.47, 3.427, -16.326], [3.983, 3.192, -16.242], [3.946, 9.23, -16.206], [1.476, 11.172, -16.379], [6.449, 10.767, -17.485], [2.274, 5.62, -16.098], [6.157, 5.303, -15.993], [6.84, 7.612, -15.845], [1.078, 7.661, -16.017], [1.757, 1.079, -16.202], [6.479, 1.343, -15.671], [3.295, 12.156, -15.08], [5.628, 11.626, -15.378], [6.268, 3.538, -14.355], [2.153, 4.16, -14.104], [8.389, 6.135, -13.256], [4.364, 6.174, -13.488], [-0.212, 10.278, -13.871], [0.179, 1.923, -13.078], [4.163, 1.971, -12.748], [2.136, 12.185, -12.976], [2.198, 8.293, -13.953], [4.326, 10.288, -12.569], [6.524, 8.326, -11.898], [6.425, 12.469, -11.87], [6.32, 4.2, -11.837], [1.98, 3.11, -10.446], [2.002, 6.011, -10.261], [6.457, 10.435, -10.049], [6.273, 6.35, -10.086], [6.334, 2.021, -10.079], [1.488, 8.806, -11.067], [1.967, 12.255, -9.986], [4.084, 10.405, -8.871], [4.056, 2.066, -8.769], [0.146, 2.055, -8.587], [4.098, 6.261, -8.638], [0.218, 10.357, -8.527], [8.335, 6.231, -8.483], [0.015, -0.042, -7.164], [8.308, 4.132, -7.194], [8.319, 8.315, -7.162], [4.205, -0.052, -7.354], [4.146, 4.14, -7.308], [4.126, 8.389, -7.345], [6.219, 0.009, -5.917], [6.203, 4.132, -5.912], [6.186, 8.329, -5.923], [2.143, -0.005, -5.92], [2.098, 4.147, -5.901], [2.11, 8.318, -5.892], [6.233, 10.389, -4.298], [6.233, 2.078, -4.298], [6.233, 6.233, -4.298], [2.078, 10.389, -4.298], [2.078, 2.078, -4.298], [2.078, 6.233, -4.298], [0.0, 10.389, -2.695], [0.0, 2.078, -2.695], [0.0, 6.233, -2.695], [4.156, 10.389, -2.695], [4.156, 2.078, -2.695], [4.156, 6.233, -2.695], [0.0, 0.0, -1.348], [8.311, 4.156, -1.348], [8.311, 8.311, -1.348], [4.156, 0.0, -1.348], [4.156, 4.156, -1.348], [4.156, 8.311, -1.348], [6.233, 0.0, 0.0], [6.233, 4.156, 0.0], [6.233, 8.311, 0.0], [2.078, 0.0, 0.0], [2.078, 4.156, 0.0], [2.078, 8.311, 0.0], [6.233, 10.389, 1.603], [6.233, 2.078, 1.603], [6.233, 6.233, 1.603], [2.078, 10.389, 1.603], [2.078, 2.078, 1.603], [2.078, 6.233, 1.603], [0.0, 10.389, 3.206], [0.0, 2.078, 3.206], [0.0, 6.233, 3.206], [4.156, 10.389, 3.206], [4.156, 2.078, 3.206], [4.156, 6.233, 3.206], [0.0, 0.0, 4.554], [8.311, 4.156, 4.554], [8.311, 8.311, 4.554], [4.156, 0.0, 4.554], [4.156, 4.156, 4.554], [4.156, 8.311, 4.554], [6.232, -0.004, 5.936], [6.232, 4.139, 5.89], [6.232, 8.312, 5.938], [2.078, -0.012, 5.928], [2.078, 4.147, 5.882], [2.078, 8.315, 5.923], [2.084, 6.211, 7.469], [6.233, 6.196, 7.486], [2.065, 2.091, 7.478], [6.229, 2.093, 7.507], [6.229, 10.392, 7.543], [2.068, 10.383, 7.539], [0.012, 6.128, 9.072], [4.153, 6.134, 9.09], [4.139, 2.167, 9.113], [8.312, 2.156, 9.127], [8.304, 10.363, 9.176], [4.149, 10.37, 9.175], [0.085, 0.075, 10.382], [4.019, 0.097, 10.371], [8.314, 8.155, 10.407], [4.161, 8.17, 10.418], [0.159, 4.178, 10.58], [4.013, 4.17, 10.589], [2.067, 8.238, 11.903], [6.199, 0.136, 11.854], [2.059, 0.028, 11.966], [6.257, 8.232, 11.906], [6.246, 4.195, 11.951], [2.09, 4.187, 12.188], [0.006, 10.34, 12.677], [4.155, 10.398, 12.622], [0.168, 1.995, 13.314], [4.031, 1.964, 13.352], [4.14, 6.43, 13.425], [0.07, 6.418, 13.466], [6.268, 3.995, 14.32], [6.425, 12.312, 14.319], [4.22, 9.16, 15.219], [6.267, 1.883, 15.606], [6.317, 8.319, 15.754], [2.082, 1.983, 16.027], [2.487, 12.174, 16.037], [4.733, 11.385, 15.76], [2.086, 8.47, 15.849], [2.113, 6.064, 15.806], [6.27, 5.97, 15.896], [8.282, 10.568, 16.194], [4.178, 3.986, 16.423], [0.031, 3.973, 16.434], [4.112, 7.296, 17.717], [4.261, 1.047, 18.301], [8.418, 7.248, 17.71], [8.145, 0.997, 18.326], [6.325, 9.105, 18.103], [6.246, 3.203, 18.515], [2.072, 9.201, 18.257], [2.078, 2.944, 18.313], [6.011, 11.369, 17.883], [6.252, 5.47, 18.293], [2.084, 11.449, 18.261], [2.113, 5.267, 18.122], [4.231, 10.176, 20.247], [4.07, 4.46, 20.331], [8.272, 10.211, 20.228], [8.427, 4.458, 20.326], [6.251, 7.42, 19.848], [6.158, 2.196, 20.607], [2.087, 7.726, 20.188], [2.147, 0.24, 20.244], [6.214, 12.322, 20.762], [6.241, 5.284, 22.508], [2.087, 11.372, 22.19], [2.139, 5.55, 22.464], [6.318, 9.581, 22.685], [6.248, 3.06, 22.788], [2.026, 9.129, 22.371], [2.13, 3.233, 22.37], [4.073, 1.041, 22.506], [4.375, 7.402, 22.37], [8.448, 1.184, 22.18], [8.133, 7.359, 22.279]]}, "structure_relaxed_in_r2scan": {"lattice_angstrom": [[8.311, 0.0, 0.0], [0.0, 12.467, 0.0], [0.082, 0.957, 39.961]], "species": ["Yb", "Yb", "Yb", "Si", "Si", "Si", "Si", "Si", "Si", "Si", "Si", "Si", "Si", "Si", "As", "Yb", "Yb", "Yb", "Yb", "Yb", "As", "As", "Yb", "As", "As", "As", "In", "In", "In", "In", "In", "In", "Yb", "As", "As", "As", "As", "As", "As", "Al", "Al", "Al", "Al", "Al", "Al", "As", "As", "As", "As", "As", "As", "In", "In", "In", "In", "In", "In", "As", "As", "As", "As", "As", "As", "Al", "Al", "Al", "Al", "Al", "Al", "As", "As", "As", "As", "As", "As", "In", "In", "In", "In", "In", "In", "As", "As", "As", "As", "As", "As", "Al", "Al", "Al", "Al", "Al", "Al", "As", "As", "As", "As", "As", "As", "In", "In", "In", "In", "In", "In", "As", "As", "As", "As", "As", "As", "Al", "Al", "Al", "Al", "Al", "Al", "As", "As", "As", "As", "As", "As", "Yb", "Yb", "Yb", "Yb", "Yb", "Yb", "Si", "Si", "Si", "Si", "Si", "Si", "Si", "Si", "Si", "Si", "Si", "Yb", "Yb", "Yb", "Yb", "Yb", "Yb", "Yb", "Si", "Si", "Si", "Si", "Si", "Si", "Si", "Si", "Yb", "Yb", "Yb", "Yb", "Si", "Si", "Si", "Si", "Si", "Si", "Si", "Si", "Si", "Si", "Si", "Si", "Yb", "Yb", "Yb", "Yb"], "cartesian_positions_angstrom": [[8.372, 3.231, -16.214], [3.987, 3.156, -16.121], [3.955, 9.386, -16.058], [1.574, 11.147, -16.051], [6.177, 10.523, -17.712], [2.097, 5.294, -15.894], [6.197, 5.185, -15.806], [6.309, 7.536, -15.617], [1.631, 7.561, -15.788], [1.815, 1.063, -15.973], [6.322, 1.319, -15.514], [3.396, 12.142, -14.791], [5.73, 11.505, -15.294], [6.226, 3.422, -14.193], [2.065, 3.981, -13.89], [8.35, 6.123, -13.494], [4.257, 5.978, -13.602], [-0.081, 10.122, -13.835], [0.19, 1.725, -13.168], [4.117, 1.896, -12.674], [2.115, 12.081, -12.702], [2.413, 8.272, -13.692], [4.347, 10.286, -12.458], [6.67, 8.397, -11.884], [6.392, 12.462, -11.96], [6.324, 4.25, -11.86], [1.907, 3.135, -10.586], [1.974, 6.038, -10.361], [6.458, 10.51, -10.041], [6.285, 6.392, -10.12], [6.338, 2.026, -10.148], [1.311, 8.86, -10.984], [2.023, 12.343, -9.85], [4.061, 10.429, -8.863], [4.04, 2.075, -8.804], [0.148, 2.083, -8.615], [4.082, 6.287, -8.677], [0.255, 10.416, -8.547], [8.342, 6.249, -8.493], [0.017, 0.009, -7.169], [8.3, 4.155, -7.208], [8.318, 8.335, -7.187], [4.232, -0.016, -7.357], [4.144, 4.164, -7.354], [4.136, 8.391, -7.364], [6.231, 0.01, -5.9], [6.192, 4.139, -5.913], [6.191, 8.338, -5.919], [2.155, 0.009, -5.916], [2.1, 4.153, -5.909], [2.113, 8.324, -5.894], [6.233, 10.389, -4.298], [6.233, 2.078, -4.298], [6.233, 6.233, -4.298], [2.078, 10.389, -4.298], [2.078, 2.078, -4.298], [2.078, 6.233, -4.298], [0.0, 10.389, -2.695], [0.0, 2.078, -2.695], [0.0, 6.233, -2.695], [4.156, 10.389, -2.695], [4.156, 2.078, -2.695], [4.156, 6.233, -2.695], [0.0, 0.0, -1.348], [8.311, 4.156, -1.348], [8.311, 8.311, -1.348], [4.156, 0.0, -1.348], [4.156, 4.156, -1.348], [4.156, 8.311, -1.348], [6.233, 0.0, 0.0], [6.233, 4.156, 0.0], [6.233, 8.311, 0.0], [2.078, 0.0, 0.0], [2.078, 4.156, 0.0], [2.078, 8.311, 0.0], [6.233, 10.389, 1.603], [6.233, 2.078, 1.603], [6.233, 6.233, 1.603], [2.078, 10.389, 1.603], [2.078, 2.078, 1.603], [2.078, 6.233, 1.603], [0.0, 10.389, 3.206], [0.0, 2.078, 3.206], [0.0, 6.233, 3.206], [4.156, 10.389, 3.206], [4.156, 2.078, 3.206], [4.156, 6.233, 3.206], [0.0, 0.0, 4.554], [8.311, 4.156, 4.554], [8.311, 8.311, 4.554], [4.156, 0.0, 4.554], [4.156, 4.156, 4.554], [4.156, 8.311, 4.554], [6.232, -0.007, 5.952], [6.232, 4.151, 5.913], [6.233, 8.319, 5.961], [2.078, -0.02, 5.947], [2.078, 4.154, 5.908], [2.077, 8.324, 5.944], [2.077, 6.221, 7.53], [6.235, 6.204, 7.549], [2.067, 2.086, 7.528], [6.226, 2.093, 7.548], [6.233, 10.397, 7.609], [2.07, 10.382, 7.609], [0.01, 6.138, 9.149], [4.146, 6.149, 9.16], [4.137, 2.165, 9.167], [8.308, 2.149, 9.17], [8.306, 10.391, 9.26], [4.152, 10.384, 9.258], [0.098, 0.109, 10.51], [4.002, 0.117, 10.486], [8.319, 8.179, 10.503], [4.161, 8.182, 10.518], [0.152, 4.153, 10.666], [3.99, 4.165, 10.676], [2.052, 8.28, 12.031], [6.211, 0.08, 11.999], [2.062, 0.042, 12.08], [6.274, 8.257, 12.036], [6.226, 4.174, 12.023], [2.074, 4.169, 12.267], [-0.017, 10.375, 12.76], [4.155, 10.411, 12.66], [0.208, 1.964, 13.56], [4.1, 1.936, 13.536], [4.138, 6.514, 13.537], [0.115, 6.399, 13.53], [6.315, 4.102, 14.373], [6.469, 12.346, 14.471], [4.239, 9.186, 15.219], [6.248, 2.039, 15.734], [6.357, 8.404, 15.824], [2.104, 2.103, 15.946], [2.329, 12.227, 15.899], [4.618, 11.443, 15.725], [2.106, 8.512, 15.939], [2.105, 6.156, 15.859], [6.27, 6.041, 15.882], [8.319, 10.494, 16.282], [4.124, 4.136, 16.355], [0.102, 4.124, 16.387], [4.199, 7.334, 17.782], [4.188, 1.034, 17.945], [8.355, 7.274, 17.833], [8.257, 1.029, 17.996], [6.323, 9.213, 18.148], [6.257, 3.047, 17.952], [2.082, 9.203, 18.241], [2.094, 2.966, 18.246], [6.096, 11.484, 17.804], [6.253, 5.362, 18.171], [2.064, 11.522, 18.188], [2.122, 5.351, 18.144], [4.185, 10.233, 20.042], [4.187, 4.259, 20.04], [8.352, 10.255, 20.093], [8.312, 4.237, 20.034], [6.279, 7.725, 20.049], [6.199, 2.1, 20.063], [2.084, 7.528, 20.08], [2.104, 0.656, 19.998], [6.234, 12.293, 20.036], [6.272, 5.311, 21.923], [2.168, 11.466, 21.76], [2.09, 5.342, 21.878], [6.189, 9.201, 22.049], [6.227, 3.016, 22.225], [2.1, 9.157, 21.953], [2.104, 2.951, 21.8], [4.196, 0.995, 22.104], [4.191, 7.24, 22.206], [8.269, 0.979, 22.032], [8.286, 7.294, 22.26]]}}], "notes_on_the_results": {"notes": ["in cell 1 the two interfaces together are rich in the semiconductor's anions, as the search could choose among a face's endings and add atoms; a real contact with fewer to draw on could have another barrier", "the relaxation of cell 1 stopped before it had settled, so those values aren't a fully relaxed interface's", "in its cell the two crystals have mixed, so the interface isn't abrupt: the barrier there is that of the mixed layer found, and not of the contact's own crystal and face, and the interface energy includes the heat of that reaction, as far as this thin cell and short search let it go", "the search could add or remove atoms at the chemical potentials given, as if from a reservoir, and the interface energy includes what that gained; had the two crystals been their only source, with pure elements left over or the alloy's proportions shifted, the same cells would give 0.73 J/m², or less if those elements reacted in turn", "the learned potential has this contact's own cell up to 6% from r²SCAN's, so its choice of cells, and the strain energy that the interface energy rests on, are less sure", "along (001) this ordered alloy is a stack of pure planes, and the search tried only three of each face's four endings, so which parent compound's layer meets the contact, and a surplus of up to a plane, may come from that limit or from only a slight preference"]}, "run_times": ["structure search with the learned potential PET-MAD (175 atoms): 526 s on 16 vCPUs (Intel Xeon).", "r²SCAN relaxation in our DFT code (175 atoms): 4,990 s on 16 vCPUs (AMD EPYC).", "r²SCAN single point in our DFT code (175 atoms): 754 s on 60 vCPUs (AMD EPYC)."]}